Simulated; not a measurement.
{"formula": "Ba4O3", "space_group": "P-43m", "property": "second-order optical susceptibility", "method": {"name": "r²SCAN perturbation theory to third order, for the electrons at low frequency with the ions held, on the structure from r²SCAN+rVV10", "program": "The DFT code, with our own scripts for the figures over directions", "known_error": "The error of these figures isn't known, since our tests against measurement counted no such run."}, "notes": ["The response has local fields but no excitons, and keeps r²SCAN's own gap, which is about 0.3 eV on its k-mesh, though a mesh can miss the band edges.", "A direction in square brackets is a lattice vector's."], "caution": "Some of these results are doubtful; see the notes after them.", "structure": {"cell": {"a": 6.029}, "sites": [["Ba", "4e", 0.2673, 0.2673, 0.2673], ["O", "3c", 0, 0.5, 0.5]], "relaxed_in": "r²SCAN+rVV10", "starting_structure": "a calculated one from the Alexandria database"}, "values": {"powder_d_pm_per_V": null, "largest_d_with_pump_and_harmonic_polarised_alike_pm_per_V": null}, "ground_state": {"method": "r²SCAN+rVV10", "program": "dft", "energy_above_hull_meV_per_atom": 123, "magnetic_order": "none"}, "notes_on_the_results": {"notes": ["This run failed a check, so its figures are only in these notes, as calculated, and aren't given as values. In r²SCAN+rVV10 the least direct gap is only 0.54 eV, under our limit of 0.7 eV, below which a response of third order depends strongly on the gap, and may not be converged.", "d = χ⁽²⁾/2 in pm/V, with x, y and z along a, b and c: d₁₄ = −2995, and symmetry gives the rest.", "Kurtz and Perry's root mean square over orientations, as for a powder, is 2531 pm/V. With the pump and its harmonic polarised alike, d reaches 3458 pm/V, along [111].", "The electrons' refractive index at low frequency is 4.178. Miller's ratio, the powder's d over the cube of the mean susceptibility of 16.5, is 0.568 pm/V. The run bounds its own numerical error at 6.12 pm/V in an entry of d.", "The remaining notes are on the crystal's structure and ground state.", "Another structure of this formula, one from Alexandria in space group R-3m, lies 79 meV per atom below the crystal.", "In r²SCAN+rVV10, a gap as narrow as this crystal's is often half the real one, or less."]}, "run_times": {"this_property": ["r²SCAN DFPT Raman tensors and χ⁽²⁾ with their ground state (7 atoms, 4×4×4 k-mesh, 11×11×11 k-mesh for the density and further k-points of its own for the field's response): 6.5 min on 16 vCPUs (AMD EPYC)."]}}